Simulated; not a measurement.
{"property": "capture of carriers at a defect's level", "host": "SiGe, ordered as zinc blende (the real alloy is random)", "formula": "SiGe", "space_group": "F-43m", "defect": "C on a site of Si next to an interstitial H", "symbol": "C_Si–H_i", "level": "(+1/0)", "series": ["Capture at the levels of C_Si–H_i in SiGe, ordered as zinc blende (the real alloy is random)", "Capture at the (+1/0) level of C_Si in SiGe, ordered as zinc blende (the real alloy is random), alone and with a neighbouring defect", "Capture at the (+1/0) level of H_i in SiGe, ordered as zinc blende (the real alloy is random), alone and with a neighbouring defect"], "method": "Every value is calculated by DFT, and not measured, in our plane-wave PAW DFT code. Each is under its method's name: the screened hybrid HSE06; DD-r²SCAN, which is r²SCAN with a share of 1/ε∞ = 0.081 of unscreened exact exchange; the middle-range hybrid HISS; or plain r²SCAN, whose gap is too narrow. The cell has 216 sites, on r²SCAN's lattice, with a shifted 2×2×2 k-mesh and smooth cutoffs centred on 480 eV (HSE06 and HISS) and 510 eV (DD-r²SCAN and r²SCAN). The defect's runs and the band edges take large frozen cores for Ge. Each charge's start came from a search of many sites, shapes and spins in r²SCAN and HSE06, on an earlier build. HSE06 relaxed those starts. To find two states that a downhill path joins, one charge's structure is then given the other charge and relaxed. Each method relaxed both states at those spins, and followed each along the line through the minima, with closed shells kept unpolarised. Lower electronic states were searched for at both minima's structures, and not at the other points. The points take a looser SCF tolerance than the default, which moved a test's energy by under 0.2 meV. Where the carrier leaves its orbital on the defect, the difference of the two curves is extended as a straight line. Levels have Kumagai and Oba's correction (Phys. Rev. B 89, 195205), and count from that method's own band edges. Cross-sections follow Alkauskas, Yan and Van de Walle (Phys. Rev. B 90, 075202), on each method's anharmonic curves. All take HSE06's electron–phonon coupling with the bands within 26 meV of the edge, uncorrected for the cell's charge, and a point charge's Sommerfeld factor at HSE06's harmonic mean mass. That analysis is by our own code. There is no spin–orbit coupling, dispersion term, vibrational entropy or narrowing of the gap by vibrations.", "lab_check": {"result": "This kind missed most of the marks that were set before it was compared with measurements. Only its levels passed. The figures are HSE06's, mostly for Si, Ge and GaN, and no gate oxide or silicon nitride was checked.", "levels": "Passed in HSE06 and DD-r²SCAN, and missed in the other two. 55 of 57 were found, and missed by 0.13 eV on average (10% of the gap), and by up to 0.67. DD-r²SCAN's missed by 0.13, HISS's by 0.18 and r²SCAN's by 0.28. Differences within a host missed by 0.14 eV, which is 90% of their mean size, though those over 0.2 eV had the right sign in 93% of pairs. The only three in oxides (Ga₂O₃ and ZnO) were all about 0.4 eV too shallow (34 to 71% of their depth). HSE06's gaps of GaN and AlN are 8% too narrow, and the other hybrids' 5 to 16% too wide. Oxides' gaps may be further off.", "relaxation_energies": "Missed. 20 were too large by 0.17 eV on average (53% of the measured mean), as an offset and not a factor, and the other hybrids' were larger still. In GaN about 0.07 eV of that comes from how the measured ones are defined. Changes within a host were good to 28%, and those over 0.1 eV had the right sign in 96% of pairs. Ten phonon energies were 37% too low, largely as they leave out the ions beyond the cell.", "light": "Missed. All 16 energies were too low, by 0.45 eV on average (17%; DD-r²SCAN's missed by 12% and HISS's by 11%) and by up to 1.3 in ZnO, though changes over 0.2 eV within a host all had the right sign. Ten widths in GaN were within 11% on average, but their order was unreliable.", "cross_sections": "Missed badly. 30 of 44 got a value. The 16 that release under three times their relaxation energy were off by a median factor of 10, and by up to 10⁵. The other 14 were off by a median factor of about 6,000, and by up to 10¹⁰ or more, nearly all too low, as were all 7 at attractive centres.", "barriers": "Missed. The cross-sections' own had a value for only 11, which missed by 0.02 eV on average, or as much as their size. Of the 16 classical barriers on the curves, 8 were under 0.1 eV, and the rest were 0.12 to 2.3 eV. So a high barrier or a small cross-section here doesn't show that the real capture is slow."}, "known_error": "A random sample, of 69 levels of 25 defects, was repeated in HSE06 in a cell about twice as large, at one k-point. In gaps over 2 eV the levels moved by 0.3% of the gap on average, the relaxation energies by 1.5% of their mean and the barriers by 5% of theirs. In narrower gaps those were 1.3%, 7% and 27%, the last mostly in a few cases. Cross-sections typically moved under twofold, but at worst by over 10⁵ (in Ge). By the later, fuller set of those repeats, about one in nine distances between the minima, and one in seven Huang–Rhys factors, moved by 10% or more. Searching 26 crossings in all coordinates changed their barriers by about 20% of their mean, and lowered 5 by over 0.1 eV. In a small cell, VASP's HSE06 repeated 172 sums of the two relaxation energies to 0.3% of their mean in the wider gaps, and to 0.5% in the narrower. In one more it ended in another electronic state, and was 55% higher. A barrier that rests on an extended curve is rough. Searching 61 defects again, with three times the random moves, found a lower state at 7 of their 183 stable charges (4%).", "definitions": "Q is the mass-weighted distance along the straight line from the higher charge's minimum (x = 0) to the lower's (x = 1). A charge's relaxation energy is its energy at the other's structure above its own minimum. Its phonon energy is from the cell's curvature along Q about that minimum, and its Huang–Rhys factor counts the phonons in its relaxation. A barrier on the curves is the least classical energy at which the two states meet, with the carrier at its band's edge. Tunnelling or a crossing off the line can make a real activation energy far lower, and a repulsive centre's field adds to it. Marcus's is (released − λ)²/4λ, for the mean relaxation energy λ, where the two are within twofold. A capture is inverted if it releases more than the final charge's relaxation energy. Light's energies are vertical ones, between the level and that band's edge. They're given where they lie in the gap and both charges keep the carrier on the defect, and don't show that it glows. A width is at half height, for a Gaussian. It takes one vibration along the line for all those in the cell, and so is narrower than they would give wherever soft and stiff ones both take part. A cross-section is for direct capture by many phonons alone, into one final structure, and is the coefficient over √(3kT/m), with the density-of-states mass. It leaves out capture through excited or hydrogen-like states, other vibrations, Auger capture and light, so a real one can be far larger. The carrier is taken to be in its band, though many oxides trap holes by themselves. A host's atom between the sites, with an empty site beside it, has sometimes just swung aside by about 1 Å, with its bonds whole. A small v is a vacancy.", "notes_with_values_in_HSE06_unless_they_name_another_method": ["Some of these results are doubtful; see the notes after them."], "band_gap_eV": {"HSE06": 1.09, "DD-r²SCAN": 1.1, "HISS": 1.35, "r²SCAN": 0.77}, "level_above_valence_band_eV": {"HSE06": 0.17, "DD-r²SCAN": 0.08, "HISS": 0.27, "r²SCAN": -0.04}, "distance_between_the_minima_u½Å": {"HSE06": 1.65, "DD-r²SCAN": 1.59, "HISS": 1.65, "r²SCAN": 1.49}, "longest_move_of_an_atom_Å": {"HSE06": 0.13, "DD-r²SCAN": 0.13, "HISS": 0.14, "r²SCAN": 0.12}, "states": [{"charge": 1, "net_spin_μB": 0, "structure_in_HSE06": "One C lies 0.36 Å from a 4-fold site of Si, with 1 H at 1.10 Å and 3 Ge at 2.06 Å. One H lies between the sites, with 1 C at 1.10 Å and 4 Ge at 2.21 to 2.55 Å. Those two atoms are 1.10 Å apart.", "relaxation_energy_eV": {"HSE06": 0.12, "DD-r²SCAN": 0.12, "HISS": 0.14, "r²SCAN": 0.09}, "phonon_energy_meV": {"HSE06": 20, "DD-r²SCAN": 20, "HISS": 21, "r²SCAN": 19}, "Huang_Rhys_factor": {"HSE06": 6.3, "DD-r²SCAN": 5.8, "HISS": 6.8, "r²SCAN": 4.8}}, {"charge": 0, "net_spin_μB": 1, "structure_in_HSE06": "One C lies 0.44 Å from a 4-fold site of Si, with 1 H at 1.10 Å and 3 Ge at 2.05 Å. One H lies between the sites, with 1 C at 1.10 Å and 4 Ge at 2.16 to 2.52 Å. Those two atoms are 1.10 Å apart.", "relaxation_energy_eV": {"HSE06": 0.09, "DD-r²SCAN": 0.09, "HISS": 0.11, "r²SCAN": 0.08}, "phonon_energy_meV": {"HSE06": 18, "DD-r²SCAN": 18, "HISS": 19, "r²SCAN": 18}, "Huang_Rhys_factor": {"HSE06": 5.4, "DD-r²SCAN": 5.2, "HISS": 5.8, "r²SCAN": 4.5}}], "electron_capture": {"reaction": "C_Si–H_i(+1) + e⁻ → C_Si–H_i(0)", "centre": "attractive", "energy_released_eV": {"HSE06": 0.92, "DD-r²SCAN": 1.02, "HISS": 1.08, "r²SCAN": 0.82}, "barrier_on_the_curves_eV": {"HSE06": "not found, as the level stops moving", "DD-r²SCAN": "not found, as the level stops moving", "HISS": "not found, as the level stops moving", "r²SCAN": "not found, as the level stops moving"}, "Marcus's_barrier_eV": {"HSE06": 1.51, "DD-r²SCAN": 2.0, "HISS": 1.8, "r²SCAN": 1.56}, "emitted_light_eV": {"HSE06": 0.83, "DD-r²SCAN": 0.92, "HISS": 0.97, "r²SCAN": 0.74}, "its_width_at_0_K_eV": {"HSE06": 0.08, "DD-r²SCAN": 0.09, "HISS": 0.09, "r²SCAN": 0.08}, "absorbed_light_that_frees_the_carrier_eV": {"HSE06": 1.05, "HISS": 1.23}, "no_cross_section": "The curves give none."}, "hole_capture": {"reaction": "C_Si–H_i(0) + h⁺ → C_Si–H_i(+1)", "centre": "neutral", "energy_released_eV": {"HSE06": 0.17, "DD-r²SCAN": 0.08, "HISS": 0.27, "r²SCAN": -0.04}, "barrier_on_the_curves_eV": {"HSE06": 0.0, "DD-r²SCAN": 0.0, "HISS": 0.02, "r²SCAN": 0.05}, "Marcus's_barrier_eV": {"HSE06": 0.01, "DD-r²SCAN": 0.0, "HISS": 0.04, "r²SCAN": 0.05}, "emitted_light_eV": {"HISS": 0.13}, "absorbed_light_that_frees_the_carrier_eV": {"HSE06": 0.27, "DD-r²SCAN": 0.17, "HISS": 0.38}, "direct_multiphonon_cross_section_at_300_K_cm²": {"HSE06": 5.2e-15, "DD-r²SCAN": 3.1e-15, "HISS": 3.4e-15}, "its_range_among_the_hybrids_in_decades": 0.2, "in_HSE06": {"coupling_eV_per_u½Å": 0.012, "coupling_taken_at": "C_Si–H_i(+1)", "Sommerfeld_factor_at_300_K": 1.0, "coefficient_at_300_K_cm³_per_s": 9e-08, "cross_section_cm²": {"150 K": 8.6e-15, "450 K": 3.7e-15}, "its_activation_energy_near_300_K_eV": -0.02}}, "agreement_between_methods": {"the_level_lies": {"in the gap's lower half": "HSE06, DD-r²SCAN and HISS", "outside the gap": "r²SCAN"}, "the_electron's_capture_is": {"inverted": "HSE06, DD-r²SCAN, HISS and r²SCAN"}, "the_hole's_capture_is": {"inverted": "HSE06 and HISS", "not inverted": "DD-r²SCAN and r²SCAN"}, "range_of_λ_among_the_hybrids_as_percent_of_its_mean": 19}, "atoms_in_HSE06": {"orbital_that_takes_the_carrier": "By Löwdin's projections at x = 0.5 and one k-point, which can make like atoms differ, it has 52% on Ge4 (mostly p) and 6% on C1 (mostly p), and 9% on the half of the atoms that is furthest from the defect.", "bonds_and_near_distances_that_change_most_Å_from_+1_to_0": ["Si3–Ge7 2.426 → 2.389", "Si2–Ge5 2.425 → 2.389", "Si1–Ge6 2.425 → 2.389", "Ge2–C1 2.060 → 2.046", "Ge3–C1 2.060 → 2.046", "Ge1–C1 2.060 → 2.046"], "columns": "atom | place at x = 0, in Å from the defect's middle | move to x = 1, in Å | moments at x = 0 and 1, in μB", "nearest_atoms": ["H1 | -0.32 -0.32 -0.32 | 0.05 0.05 0.05 | 0.00 0.04", "C1 | 0.32 0.32 0.32 | 0.05 0.05 0.05 | 0.00 0.07", "Ge1 | 1.41 -1.04 1.41 | 0.01 0.02 0.01 | 0.00 0.01", "Ge2 | 1.41 1.41 -1.04 | 0.01 0.01 0.02 | 0.00 0.01", "Ge3 | -1.04 1.41 1.41 | 0.02 0.01 0.01 | 0.00 0.01", "Ge4 | -1.60 -1.60 -1.60 | 0.08 0.08 0.08 | 0.00 0.44", "Si1 | 0.15 -2.73 -2.73 | -0.05 0.00 0.00 | 0.00 0.04", "Si2 | -2.73 -2.73 0.15 | 0.00 0.00 -0.05 | 0.00 0.04", "Si3 | -2.73 0.15 -2.73 | 0.00 -0.05 0.00 | 0.00 0.04", "Ge5 | -4.09 -4.09 -1.32 | 0.00 0.00 0.02 | 0.00 0.03", "Ge6 | -1.32 -4.09 -4.09 | 0.02 0.00 0.00 | 0.00 0.03", "Ge7 | -4.09 -1.32 -4.09 | -0.01 0.02 -0.01 | 0.00 0.03"]}, "curves_in_HSE06": {"columns": "x | Q in u½Å | the cell's energy in eV above its own minimum, of C_Si–H_i(+1) | of C_Si–H_i(0). Brackets mark a point that the curve leaves out, as one charge's electrons are changing their state there or before it, and a dash one that wasn't obtained.", "points": ["-4.43 | -7.29 | 2.589 | (2.622)", "-3.25 | -5.35 | 1.398 | (1.560)", "-2.14 | -3.53 | 0.604 | 0.847", "-1.05 | -1.73 | 0.144 | 0.373", "0.00 | 0.00 | 0.000 | 0.094", "0.25 | 0.41 | 0.008 | 0.054", "0.50 | 0.82 | 0.032 | 0.024", "0.75 | 1.23 | 0.071 | 0.006", "1.00 | 1.65 | 0.125 | 0.000", "2.20 | 3.62 | 0.576 | 0.151", "3.37 | 5.55 | (1.229) | 0.614", "4.54 | 7.47 | – | 1.406", "5.77 | 9.49 | – | 2.327"]}, "host_crystal": {"primitive_cell_Å": ["2.7734 -2.7734 0.0000", "-2.7734 0.0000 -2.7734", "2.7734 2.7734 0.0000"], "supercell_matrix": [[3, 6, 3], [3, 0, 3], [3, 0, -3]], "nearest_image_Å": 16.6, "means_over_directions_in_HSE06": {"optical_permittivity": 12.37, "static_permittivity": 12.4}, "masses_of_one_band_and_valley_in_HSE06": {"electron": {"density_of_states": 0.33, "harmonic_mean": 0.26}, "hole": {"density_of_states": 0.46, "harmonic_mean": 0.16}}}, "notes_on_the_results": {"notes_with_values_in_HSE06_unless_they_name_another_method": ["The search for starts, in HSE06 or r²SCAN, met a state well under its own lowest C_Si–H_i(+1), at this charge or another, in which the host had rearranged further or another defect had formed. That state wasn't taken as a start.", "In HSE06, DD-r²SCAN, HISS and r²SCAN the level stops moving along the line before it reaches the conduction band. An excited state, which an extended curve may follow, or other motions could still take it there, so this doesn't show that electrons are captured slowly.", "In r²SCAN the level lies outside the gap, so one of the two charges would give up its carrier to a band."]}, "run_times": ["HSE06 relaxation and search for lower electronic states in our DFT code, 3 runs (217 atoms): 44 to 57 s each on one H100.", "HSE06 in our DFT code: both charges' relaxations, the points of both curves, and the searches for lower electronic states (217 atoms): 566 s on one H100.", "HSE06 relaxation of the perfect supercell, and band edges in the primitive cell, in our DFT code (216 atoms): 21 s on one H200.", "HSE06 electron–phonon couplings with the band edges in our DFT code (217 atoms): 586 s on one H100.", "DD-r²SCAN in our DFT code: both charges' relaxations, the points of both curves, and the searches for lower electronic states (217 atoms): 791 s on one H100.", "DD-r²SCAN relaxation of the perfect supercell, and band edges in the primitive cell, in our DFT code (216 atoms): 23 s on one H200.", "HISS in our DFT code: both charges' relaxations, the points of both curves, and the searches for lower electronic states (217 atoms): 599 s on one H100.", "HISS relaxation of the perfect supercell, and band edges in the primitive cell, in our DFT code (216 atoms): 36 s on one H200.", "r²SCAN in our DFT code: both charges' relaxations, the points of both curves, and the searches for lower electronic states (217 atoms): 8,956 s on 32 vCPUs (Intel Xeon).", "r²SCAN relaxation of the perfect supercell, and band edges in the primitive cell, in our DFT code (216 atoms): 63 s on 32 vCPUs (AMD EPYC)."]}